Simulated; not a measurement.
{"formula": "Mn(NH3)2Cl2", "space_group": "C2/m", "property": "relaxed structure and formation energy", "method": {"name": "r²SCAN+U+rVV10 (U = 1.7 eV on Mn)", "program": "dft", "known_error": "On molecular and organic crystals with hydrogen in our tests, none with a Hubbard U, it put 14 formation energies 0.1 eV per atom below their measured enthalpies, and made volumes 5% too small, on average. Its competing phases and elements may have used any of our builds. Put on one zero, their energies agreed within 0.13 meV per atom in nine of ten, but about one magnetic run in fifty ended in another state."}, "notes": ["The hull is built from a list of measured and predicted phases of these elements, in the same method. Most of those were relaxed by a learned potential and then loosely by DFT, which in a few left the potential's cell as it was.", "The energies of the metals with a U, and of O₂, F₂ and Cl₂, each have a shift that is fitted to measured formation enthalpies.", "The formation energy leaves out zero-point energy, which matters with so much hydrogen, and in our tests those of compounds rich in N–H bonds lay 0.06 to 0.19 eV per atom below their measured enthalpies.", "A label such as H1 counts that element's sites, in the structure's order.", "Its gap is called direct or indirect in the zone of the magnetic cell, which is twice as large as the crystal's primitive cell and folds its bands.", "In our tests on oxides of divalent Mn or Ni, the gap in r²SCAN with a U was mostly too narrow, by up to 1.8 eV.", "r²SCAN+U+rVV10 can choose the wrong magnetic order, or give one to a crystal that really has none."], "structure": {"cell": {"a": 8.111, "b": 8.037, "c": 3.802, "beta": 90.69}, "sites": [["Mn", "2a", 0, 0, 0], ["N", "4i", 0.2697, 0, 0.0086], ["H", "4i", 0.3206, 0, 0.7656], ["H", "8j", 0.1822, 0.3986, 0.8651], ["Cl", "4h", 0, 0.2213, 0.5]], "relaxed_in": "r²SCAN+U+rVV10 (U = 1.7 eV on Mn)", "before_relaxation": {"source": "a calculated one from the Materials Project", "space_group": "C2", "cell": {"a": 8.273, "b": 8.307, "c": 3.829, "beta": 91.86}, "sites": [["Mn", "2a", 0, 0, 0], ["N", "4c", 0.2344, 0.4908, 0.9674], ["H", "4c", 0.1798, 0.4647, 0.1971], ["H", "4c", 0.1802, 0.5942, 0.874], ["H", "4c", 0.1987, 0.401, 0.7979], ["Cl", "2b", 0, 0.2162, 0.5], ["Cl", "2b", 0, 0.7833, 0.5]]}}, "values": {"formation_energy_eV_per_atom": -0.8, "energy_above_hull_meV_per_atom": 0, "band_gap_eV": 3.85, "gap_is_direct": false, "least_direct_gap_eV": 4.11, "density_g_per_cm3": 2.14, "volume_Å3_per_atom": 11.26, "magnetic_order": "antiferromagnetic", "kind_of_order_is_decided_in_this_method": true, "net_moment_μB_per_formula_unit": 0.0, "dimensions_of_bonding": 1, "is_polar": false, "nearest_neighbours_Å": {"N–H": 1.02, "Mn–N": 2.19, "H–Cl": 2.47}, "neighbours": {"Mn": "2 N at 2.19 Å (180° apart) and 4 Cl at 2.60 Å [MnN₂Cl₄ octahedron, angles 86 to 94°]", "N": "3 H at 1.02 Å and 1 Mn at 2.19 Å", "H1": "1 N at 1.02 Å, facing 2 Cl at 2.86 Å (N–H···Cl 122°)", "H2": "1 N at 1.02 Å, facing 1 Cl at 2.47 Å (N–H···Cl 161°)", "Cl": "2 H at 2.47 Å (bonded to other atoms) and 2 Mn at 2.60 Å (Mn–Cl–Mn 94°)"}, "shortest_distances_of_other_pairs_Å": {"Mn–Mn": 3.8}, "lowest_mixture_of_other_formulas": [{"formula": "NH4Cl", "space_group": "P-43m", "share_of_atoms": 0.682, "formation_energy_eV_per_atom": -0.687, "structure_is_from": "the Materials Project"}, {"formula": "NH4MnCl3", "space_group": "P2_1/c", "share_of_atoms": 0.204, "formation_energy_eV_per_atom": -1.003, "structure_is_from": "Alexandria"}, {"formula": "Mn3N2", "space_group": "I4/mmm", "share_of_atoms": 0.114, "formation_energy_eV_per_atom": -0.412, "structure_is_from": "the Materials Project"}], "energy_above_that_mixture_meV_per_atom": -79}, "measured": ["Measured on Mn(NH3)2Cl2 (Cmmm): formation enthalpy -175.9 kcal/mol (298 K).", "Measured on Mn(NH3)2Cl2 (Cmmm): formation enthalpy -175.9 kcal/mol, or -0.6934 eV/atom (298 K)."], "notes_on_the_results": {"notes": ["DFT reaches this structure both by itself and after a learned potential has taken the relaxation's first steps. No distortion of lower symmetry was looked for, except any that an order of spins or orbitals brings, so the crystal may be unstable against one.", "The crystal's relaxation began in space group C2 with 11 atoms in the primitive cell, and ended within 0.03 Å of the higher symmetry of space group C2/m.", "Through its 2 N and 4 Cl, Mn shares edges with 2 Mn.", "The strongest bonds, judged by their lengths, form chains, and the shortest contact between those is H–Cl at 2.47 Å. Between atoms other than H it is N–Cl at 3.45 Å.", "The formation energy is relative to Mn's fitted energy, N₂ molecules, H₂ molecules and Cl₂'s fitted energy.", "No other structure of this formula was found to lie lower.", "Occupations of the d shells' natural orbitals, out of 1 for each spin, with U = 1.7 eV on Mn: Mn, majority 1.00 × 4, 0.99 and minority 0.12, 0.08, 0.02, 0.01 × 2."]}, "run_times": {"relaxation_and_ground_state": ["r²SCAN+U+rVV10 single point, 3 runs (11 atoms, spin-polarised): from 11 s (64 k-points, light settings) to 18 s (64 k-points) on 4 vCPUs (Intel Xeon), summing to 47 s.", "r²SCAN+U+rVV10 single point, 5 runs (22 atoms, 32 k-points, spin-polarised, light settings): 4 to 10 s each on 16 vCPUs (Intel Xeon), summing to 29 s.", "r²SCAN+U+rVV10 relaxation, 5 runs (spin-polarised): from 15 s (22 atoms, 150 k-points, 2 steps) to 24 s (11 atoms, 72 k-points, 8 steps) on 16 vCPUs (Intel Xeon), summing to 93 s.", "r²SCAN+U+rVV10 single point with band energies, 3 runs (22 atoms, 150 k-points, spin-polarised): from 12 s (bands at 15 k-points) to 24 s (bands at 27 k-points) on 16 vCPUs (Intel Xeon), summing to 50 s.", "Together these used 49 vCPU-minutes."]}}